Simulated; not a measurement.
{"formula": "NaScPuBr6", "space_group": "P-31c", "property": "orbital make-up of the electronic states", "method": {"name": "r²SCAN+U (U = 1 eV on Pu), with Löwdin's projections of the states", "program": "dft", "known_error": "We haven't tested it with a U on an f shell, and without a U another choice of orbitals often changes a share by 10 to 60% of itself, and typically moves a centre by 0.1 eV, or by 0.3 for an early metal's d and 0.7 for a metal's p."}, "notes": ["The DFT code projects the states on free atoms' orbitals, made orthogonal by Löwdin's method, and our own script averages over energy, so counts and shares are approximate.", "A shell's centre is the mean energy of the middle 80% of its filled states, over all its element's atoms, and its marks are the means around their 10% and 90% points. Its count includes its share of the bonds, so a formally empty shell has one too.", "The U lowers the filled states of the shell that it acts on and raises the empty ones, so these figures depend on its size.", "In reality the 5f states of Pu are much changed by spin–orbit coupling and by correlation, which are left out, so their figures are only a rough guide.", "The shares of the highest filled and the lowest empty state are means over any states that are degenerate with them. Those within 0.3 eV can differ, since a flatter band nearby can outweigh that state.", "The rest of the states lies in shells that aren't named, such as most elements' outer s, or in no orbital, as between the atoms. Most metals' empty p shells aren't projected on, so their neighbours' counts and shares take in part of that weight.", "The d shells of Sc and Pu are wide enough to take in part of the neighbours' states, so their weight in the filled states can be too high.", "These states are calculated without spin–orbit coupling, which would split Br 4p.", "The remaining notes are on the crystal's structure and ground state.", "r²SCAN+U can choose the wrong magnetic order, or give one to a crystal that really has none."], "caution": "The crystal's structure or ground state is in some doubt; see the notes after the results.", "values": {"filled_shells": {"Sc 3d": {"electrons_per_atom": 1.6, "centre_eV": null, "lower_mark_eV": null, "upper_mark_eV": 0.0}, "Pu 6d": {"electrons_per_atom": 1.5, "centre_eV": null, "lower_mark_eV": null, "upper_mark_eV": -4.0}, "Pu 5f": {"electrons_per_atom": 5.7, "centre_eV": -0.95, "lower_mark_eV": -1.9, "upper_mark_eV": -0.3}, "Br 4p": {"electrons_per_atom": 5.4, "centre_eV": -4.58, "lower_mark_eV": -5.6, "upper_mark_eV": -3.6}}, "shares_within_0.3_eV_of_the_valence_band_top_percent": {"Pu 5f": 62, "Sc 3d": 30, "Br 4p": 3, "Pu 6d": 2, "the rest": 2}, "shares_within_0.3_eV_of_the_conduction_band_bottom_percent": {"Sc 3d": 65, "Pu 5f": 20, "Br 4p": 7, "Pu 6d": 4, "the rest": 3}, "shares_of_the_highest_filled_state_percent": {"Pu 5f": 67, "Sc 3d": 27, "Br 4p": 4, "Pu 6d": 1, "the rest": 1}, "shares_of_the_lowest_empty_state_percent": {"Sc 3d": 44, "Pu 5f": 42, "Br 4p": 6, "Pu 6d": 5, "the rest": 3}, "other_spins_edge_below_the_valence_band_top_eV": 3.35, "other_spins_edge_above_the_conduction_band_bottom_eV": 0.38, "top_and_bottom_have_opposite_spins": false}, "structure": {"cell": {"a": 7.178, "c": 13.022}, "sites": [["Na", "2b", 0, 0, 0], ["Sc", "2c", "1/3", "2/3", 0.25], ["Pu", "2d", "2/3", "1/3", 0.25], ["Br", "12i", 0.0295, 0.3621, 0.1284]], "relaxed_in": "r²SCAN+U (U = 1 eV on Pu)", "starting_structure": "a calculated one from the Alexandria database"}, "ground_state": {"method": "r²SCAN+U", "program": "dft", "energy_above_hull_meV_per_atom": 10, "magnetic_order": "ferromagnetic", "kind_of_order_is_decided_in_this_method": false}, "notes_on_the_results": {"notes": ["Part of Sc 3d lies far down, among the s bands, which pull its lower mark down to −9.9 eV, and can pull its centre too, which comes out at −4.23 eV, so neither is given as a value.", "Part of Pu 6d lies far down, among the s bands, which pull its lower mark down to −16.7 eV, and can pull its centre too, which comes out at −7.23 eV, so neither is given as a value.", "Energies are from the valence-band top, and states are counted down to −12 eV, or −17 for Sc 3d, Pu 6d and Br 4p. A shell may have gaps between its marks, so its centre is a mean and needn't be a level. Weight in a distant band can pull a mark far out, and the centre too.", "The remaining notes are on the crystal's structure and ground state.", "The ground state's moments on plutonium are the spins alone, without the orbital moments that spin–orbit coupling brings. The real moments on plutonium, and their order, may be quite different, or they may vanish.", "The magnetic order is undecided, since the lowest states are too close to rank with confidence.", "An order of the f orbitals strains the crystal by up to 0.7% and shifts atoms by up to 0.08 Å, which is averaged out in the structure that is given.", "The electrons with a U may settle in several states, and this is the lowest that a search found in this cell."]}, "run_times": {"this_property": ["r²SCAN+U single point with density of states (18 atoms, 75 k-points, 405-point k-mesh for the density of states, spin-polarised): 5.8 min on 16 vCPUs (Intel Xeon)."]}}